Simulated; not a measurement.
{"formula": "CsH", "space_group": "Fm-3m", "property": "the elastic constants, and the bulk, shear and Young's moduli", "method": {"name": "small strains, starting from the crystal as relaxed in LAK", "program": "VASP 6.6.1", "run_in": "LAK", "as_run": ["VASP strained the relaxed crystal, in LAK."], "in_general": "The cell is strained slightly along each independent direction, its atoms are relaxed, and the elastic constants are read from the stresses, in the ground state's own method and magnetic order. The moduli are Hill's means for a dense polycrystal at 0 K. They say how a perfect crystal gives at first, and nothing of when it yields or breaks. Our DFT code, VASP or ABINIT gives the forces and stresses, and our own scripts fit the constants to them. Outside our DFT code they also relax the atoms, and they correct VASP's stress for its cutoff."}, "notes": ["VASP strained the relaxed crystal, in LAK."], "values": {"bulk_modulus_in_GPa": 11, "shear_modulus_in_GPa": 7, "Young's_modulus_in_GPa": 17}, "structure": {"cell": {"a": 6.369}, "sites": [["Cs", "4a", 0, 0, 0], ["H", "4b", 0.5, 0.5, 0.5]], "relaxed_in": "LAK", "starting_structure": "a measured one from the Crystallography Open Database"}, "notes_on_the_results": {"notes": ["Elastic constants in GPa (atoms relaxed under strains of about 1%): C₁₁ = 28.2, C₁₂ = 3.0, C₄₄ = 4.6.", "A polycrystal, by Hill's mean: bulk modulus 11.4 GPa, shear modulus 7.0 GPa, Young's modulus 17.5 GPa, Poisson's ratio 0.24."]}, "run_times": {"this_calculation": ["The learned potential PET-OMat, finite-difference Hessian to precondition DFT's relaxation, 2 runs (2 atoms): 1 s each on 4 vCPUs (AMD EPYC).", "VASP, LAK relaxation in a fixed cell for the elastic constants, 2 runs (2 atoms, 7×7×7 k-mesh, 1 step): 31 to 33 s each on 4 vCPUs (AMD EPYC).", "Together these used 4.4 vCPU-minutes."]}}